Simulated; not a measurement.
{"formula": "SrAl4Te7", "space_group": "Pmn2_1", "property": "spin–orbit splittings at the band edges", "method": {"name": "r²SCAN with spin–orbit coupling", "program": "dft", "known_error": "In our tests on 11 semiconductors with no atom heavier than tellurium, r²SCAN's split-off energies were typically 5% under the measured ones (in Carrier and Wei, arXiv:cond-mat/0403409), while its gaps are usually too narrow, and its spin splittings have had only one test against measurement (Sakano et al., arXiv:1205.3005)."}, "notes": ["The bands, and so the gap, were made self-consistent with spin–orbit coupling, with no atom moved.", "Coordinates of k are in the reciprocal axes of the conventional cell.", "The remaining notes are on the crystal's structure and ground state.", "The gap in r²SCAN+rVV10 is typically 20 to 30% too narrow, by our tests.", "With spin–orbit coupling a gap in r²SCAN+rVV10 is usually too narrow, so it needn't be nearer the real one than the gap without."], "caution": "The crystal's structure or ground state is in some doubt; see the notes after the results.", "values": {"r²SCAN_gap_without_the_coupling_eV": 2.08, "r²SCAN_gap_with_the_coupling_eV": 1.93, "valence_top_at": "near k = (0.5, 0, 0.08)", "conduction_bottom_at": "near k = (0, 0.04, 0)", "valence_spin_splitting_meV": 28, "conduction_spin_splitting_meV": 5, "conduction_spin_splitting_coefficient_α_eV_Å": 0.17}, "structure": {"cell": {"a": 16.875, "b": 7.064, "c": 6.846}, "sites": [["Sr", "2a", 0, 0.0955, 0], ["Al", "4b", 0.1214, 0.6552, 0.2555], ["Al", "4b", 0.2504, 0.831, 0.7674], ["Te", "2a", 0, 0.8342, 0.4036], ["Te", "4b", 0.1137, 0.701, 0.8781], ["Te", "4b", 0.1138, 0.3051, 0.3718], ["Te", "4b", 0.2432, 0.1911, 0.8773]], "relaxed_in": "r²SCAN+rVV10", "starting_structure": "a guess, made by putting other elements into a known structure and scaling its cell"}, "ground_state": {"method": "r²SCAN+rVV10", "program": "dft", "energy_above_hull_meV_per_atom": 57, "magnetic_order": "none"}, "notes_on_the_results": {"notes": ["Without the coupling, neither edge is a threefold level that lies clear of the other bands, so no split-off energy is given.", "Spins at the valence edge: the band's two branches lie 28 meV apart. The edge lies 0.076 Å⁻¹ from the zone-boundary point k = (0.5, 0, 0), where time reversal makes them meet, and 20 meV higher than the band there. At that point another level lies only 3.8 meV away, so no one linear coefficient describes it. In the directions that were tried, a step of 0.004 Å⁻¹ parts the two levels nearest the gap as an α of up to 0.65 eV Å would, which doesn't count.", "Spins at the conduction edge: the band's two branches lie 5.2 meV apart. The edge lies 0.037 Å⁻¹ from Γ, where time reversal makes them meet, and under 1 meV lower than the band there. Near Γ they part by 2αk, with a linear coefficient α of 0.17 eV Å along [1 0 0], 0.07 along [0 1 0], and next to nothing at right angles to both. The edge's offset is partly in a direction with less splitting, and parts the levels only as 0.016 Å⁻¹ would at the largest α. The spins turn the opposite way to k as k goes round the point, in Dresselhaus's pattern. Their component along any one axis makes up at most 84% of their squared length, with each direction of k weighted by its splitting squared. Rashba's pattern makes up 13% of the spins' squared length, with the same weights.", "The remaining notes are on the crystal's structure and ground state.", "The ground state's band edges weren't searched for again with spin–orbit coupling, so its gap with that may be too wide."]}, "run_times": {"this_property": ["r²SCAN single point (24 atoms, 12 k-points): 23 s on 4 vCPUs (AMD EPYC).", "r²SCAN single point (24 atoms, 60 k-points): 19 s on 16 vCPUs (AMD EPYC).", "r²SCAN single point with band energies, 2 runs (24 atoms, 12 k-points): 18 s (bands at 13 k-points) and 27 s (bands at 36 k-points) on 16 vCPUs (AMD EPYC).", "r²SCAN+SOC single point with band energies (24 atoms, 12 k-points, with a search for the band edges over many further k-points): 4.0 min on 16 vCPUs (AMD EPYC).", "Together these used 83 vCPU-minutes."]}}